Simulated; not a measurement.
{"material": "Pd(111) on SiO₂(0001) (quartz structure)", "family": "metal films on oxides and halides", "design": {"metal": "Pd(111)", "substrate": "SiO2(0001)"}, "interface": "Pd(111) on SiO₂(0001) (quartz structure)", "metal_structure": "fcc", "model": "A clean film on a clean face, at 0 K. It is strained to a common cell with at least six of its atoms to a layer, and never to a smaller one or a multiple of that, even where the two lattices match, so it usually meets the face at many different sites. The work of adhesion is the work to part them, or twice the metal's surface energy if that is less. The contact angle follows from it by the Young–Dupré equation.", "method": "r²SCAN+rVV10 with PAW at 450 eV, in the DFT code. The learned potential PET-MAD searched for the face's reconstruction and the film's placing, and DFT relaxed the lowest that it found, with the ceramic's lower half held and the film's outer layers rigid. There is no dipole correction. Each material's crystal and surface energy, and an insulator's band edges, were calculated once beforehand, and aren't among this design's timed runs.", "check_against_measurements": {"summary": "The work of adhesion was compared with published wetting, mostly read at second hand (Harding 1970, Ogino 1973, Li 1992, Gladkikh 2015, and others). Nearly all is of liquid drops, whose works were divided by 0.78, the median ratio of the liquids' measured tensions to the calculated surface energies. On 46 pairs, changes were 0.73 J/m² off, against 0.84 for predicting none, but changes of substrate alone were no better than predicting none, and Fe, Co and Ni on silica came out about 1 J/m² too low. So the least change is supported only for a change of metal. A single contact angle, fitted to all pairs, does better, at 0.60. Pairs that reacted in the laboratory were left out, though some are allowed here, such as Ti on MgO. The angle was not scored, and the height and the barrier are unchecked. Three pairs that were found later, on Y₂O₃ and BaTiO₃, were missed by 0.4 to 0.6 J/m², and leave those figures nearly as they are. Only 16 of the listed crystals were compared, so the rest are unchecked, as are films of Sb, Bi and compounds.", "properties": {"work of adhesion": {"bar": "missed, with an error in a change of 0.73 J/m² where at most 0.45 was allowed, and 73% of signs right where 80% were needed", "least_change_taken_as_resolved": "0.8 J/m²"}}, "failed": {"a work of adhesion's change between two substrates": "an error in a change of 0.68 J/m², against a bar of 0.45 and 0.60 for predicting no change"}}, "work_of_adhesion_J_per_m2": 0.41, "work_to_part_J_per_m2": 0.41, "work_to_part_before_sides_relax_J_per_m2": 0.42, "work_to_part_by_PET_MAD_J_per_m2": 0.22, "given_back_as_sides_relax_J_per_m2": {"film": 0.0, "ceramic": 0.0}, "contact_angle_degrees": 141, "metal_surface_energy_J_per_m2": 1.89, "ceramic_surface_energy_mean_of_both_faces_J_per_m2": 0.79, "first_layer_above_highest_ceramic_atom_angstrom": 2.92, "first_layer_to_nearest_ceramic_atom": {"Pd–O": {"least_angstrom": 2.93, "mean_angstrom": 3.22, "film_atoms": 13, "film_atoms_near_the_least": 6, "near_means_within_angstrom": 0.35}, "Pd–Si": {"least_angstrom": 3.59, "mean_angstrom": 3.84, "film_atoms": 13, "film_atoms_near_the_least": 10, "near_means_within_angstrom": 0.35}}, "in_the_top_angstrom_of_a_cell_of_the_bare_face": "3 O and 2 Si", "area_angstrom2": 82.3, "film_principal_strains": [-0.0178, -0.0178], "angle_as_laid_between_film_shortest_in_plane_bond_and_face_shortest_repeat_degrees": 13.9, "k_mesh": [3, 3, 1], "electron_barrier_with_HSE06_edges_eV": 2.97, "ceramic_HSE06_gap_on_its_mesh_eV": 7.9, "barrier_range_over_the_middle_atoms_eV": 0.11, "barrier_definition": "The bulk's HSE06 conduction edge, lined up on the electrostatic potential at the slab's middle atoms, less the slab's r²SCAN+rVV10 Fermi level. The range is the span of those atoms' line-ups. That span is between single sites of a thin, relaxed slab, and isn't the mean's error. In 173 test designs the innermost atoms alone moved the mean by at most about 0.25 eV.", "bulk_HSE06_and_r2SCAN_edges_seconds_on_16_CPUs": 21, "structure_relaxed_by_PET_MAD": {"cell_angstrom": [[-4.873, 8.44, 0.0], [-9.746, 0.0, 0.0], [0.0, 0.0, 34.372]], "elements": ["O", "O", "O", "O", "Si", "Si", "Si", "Si", "O", "O", "O", "O", "O", "O", "O", "O", "Si", "Si", "Si", "Si", "O", "O", "O", "O", "O", "O", "O", "O", "Si", "Si", "Si", "Si", "O", "O", "O", "O", "O", "O", "O", "O", "Si", "Si", "Si", "Si", "O", "O", "O", "O", "O", "O", "O", "O", "Si", "Si", "Si", "Si", "O", "O", "O", "O", "O", "O", "O", "O", "Si", "Si", "Si", "Si", "O", "O", "O", "O", "O", "O", "O", "O", "Si", "Si", "Si", "Si", "O", "O", "O", "O", "O", "O", "O", "O", "Si", "Si", "Si", "Si", "O", "O", "O", "O", "O", "O", "O", "O", "Si", "Si", "Si", "Si", "O", "O", "O", "O", "Pd", "Pd", "Pd", "Pd", "Pd", "Pd", "Pd", "Pd", "Pd", "Pd", "Pd", "Pd", "Pd", "Pd", "Pd", "Pd", "Pd", "Pd", "Pd", "Pd", "Pd", "Pd", "Pd", "Pd", "Pd", "Pd", "Pd", "Pd", "Pd", "Pd", "Pd", "Pd", "Pd", "Pd", "Pd", "Pd", "Pd", "Pd", "Pd", "Pd", "Pd", "Pd", "Pd", "Pd", "Pd", "Pd", "Pd", "Pd", "Pd", "Pd", "Pd", "Pd"], "positions_angstrom": [[-5.462, 6.507, 5.584], [-10.335, 6.507, 5.584], [-3.026, 2.287, 5.584], [-7.899, 2.287, 5.584], [-6.052, 7.893, 6.124], [-10.925, 7.893, 6.124], [-3.616, 3.673, 6.124], [-8.488, 3.673, 6.124], [-5.089, 0.677, 5.731], [-9.962, 0.677, 5.731], [-7.525, 4.896, 5.731], [-12.398, 4.896, 5.731], [-7.515, 8.159, 5.5], [-12.387, 8.159, 5.5], [-5.078, 3.939, 5.5], [-9.951, 3.939, 5.5], [-3.554, 0.877, 6.151], [-8.427, 0.877, 6.151], [-5.991, 5.097, 6.151], [-10.864, 5.097, 6.151], [-3.76, 3.557, 7.738], [-8.633, 3.557, 7.738], [-6.196, 7.777, 7.738], [-11.069, 7.777, 7.738], [-3.422, 0.825, 7.778], [-8.295, 0.825, 7.778], [-5.859, 5.045, 7.778], [-10.732, 5.045, 7.778], [-7.375, 8.308, 8.711], [-12.248, 8.308, 8.711], [-4.939, 4.088, 8.711], [-9.812, 4.088, 8.711], [-5.902, 2.926, 9.27], [-10.775, 2.926, 9.27], [-8.338, 7.146, 9.27], [-13.211, 7.146, 9.27], [-1.797, 0.557, 9.984], [-6.67, 0.557, 9.984], [-4.233, 4.777, 9.984], [-9.106, 4.777, 9.984], [-1.138, 1.922, 10.525], [-6.011, 1.922, 10.525], [-3.574, 6.142, 10.525], [-8.447, 6.142, 10.525], [-4.532, 1.703, 11.128], [-9.405, 1.703, 11.128], [-6.968, 5.923, 11.128], [-11.841, 5.923, 11.128], [-2.087, 2.487, 11.708], [-6.96, 2.487, 11.708], [-4.524, 6.707, 11.708], [-9.397, 6.707, 11.708], [-3.567, 2.261, 12.306], [-8.44, 2.261, 12.306], [-6.004, 6.481, 12.306], [-10.876, 6.481, 12.306], [-4.071, 3.656, 12.945], [-8.943, 3.653, 12.957], [-6.499, 7.88, 12.945], [-11.36, 7.886, 12.942], [-3.555, 1.143, 13.485], [-8.422, 1.142, 13.485], [-5.992, 5.362, 13.486], [-10.869, 5.363, 13.484], [-7.491, 8.427, 14.095], [-12.35, 8.432, 14.095], [-5.053, 4.208, 14.102], [-9.936, 4.209, 14.104], [-5.896, 2.964, 14.693], [-10.796, 2.969, 14.679], [-8.342, 7.177, 14.66], [-13.192, 7.175, 14.654], [-1.834, 0.595, 15.375], [-6.695, 0.599, 15.378], [-4.254, 4.817, 15.37], [-9.156, 4.825, 15.383], [-1.308, 2.005, 15.93], [-6.165, 2.003, 15.945], [-3.711, 6.224, 15.913], [-8.604, 6.231, 15.924], [-4.906, 1.666, 16.927], [-9.773, 1.683, 16.886], [-7.323, 5.884, 16.872], [-12.181, 5.884, 16.871], [-2.358, 2.746, 16.93], [-7.213, 2.755, 16.937], [-4.751, 6.994, 16.899], [-9.624, 7.012, 16.924], [-4.791, 1.598, 18.541], [-9.651, 1.597, 18.498], [-7.206, 5.823, 18.486], [-12.081, 5.803, 18.486], [-6.244, 1.839, 19.216], [-1.362, 1.801, 19.177], [-8.659, 6.041, 19.166], [-3.796, 6.028, 19.146], [-4.21, 0.171, 19.001], [-9.043, 0.173, 18.935], [-6.622, 4.4, 18.954], [-11.495, 4.378, 18.946], [-9.628, 7.17, 18.529], [-4.745, 7.172, 18.502], [-7.204, 2.958, 18.537], [-2.326, 2.932, 18.532], [-8.704, 2.771, 19.078], [-3.816, 2.753, 19.113], [-11.128, 6.967, 19.07], [-6.247, 6.994, 19.045], [-7.482, 6.636, 22.037], [-9.353, 8.576, 22.028], [-6.359, 2.084, 22.016], [-11.982, 7.926, 22.032], [-8.237, 4.037, 22.037], [-8.979, 1.434, 22.043], [-4.862, 7.284, 22.045], [-10.112, 5.978, 22.04], [-10.852, 3.388, 22.037], [-1.856, 0.792, 22.026], [-12.739, 5.333, 22.04], [-3.734, 2.739, 22.018], [-5.613, 4.687, 22.027], [-6.366, 7.721, 24.339], [-3.364, 1.228, 24.335], [-5.239, 3.172, 24.332], [-5.985, 0.576, 24.336], [-7.114, 5.121, 24.342], [-7.857, 2.523, 24.339], [-13.482, 8.366, 24.343], [-8.987, 7.07, 24.343], [-9.737, 4.471, 24.344], [-10.484, 1.877, 24.345], [-11.611, 6.418, 24.344], [-2.618, 3.822, 24.338], [-4.492, 5.768, 24.345], [-0.365, 0.365, 26.626], [-2.239, 2.313, 26.626], [-4.113, 4.26, 26.626], [-4.863, 1.664, 26.626], [-5.988, 6.208, 26.626], [-6.737, 3.611, 26.626], [-7.487, 1.014, 26.626], [-7.862, 8.156, 26.626], [-8.611, 5.559, 26.626], [-9.361, 2.962, 26.626], [-10.485, 7.507, 26.626], [-11.235, 4.91, 26.626], [-13.109, 6.857, 26.626], [-7.487, 6.641, 28.872], [-9.361, 8.589, 28.872], [-6.362, 2.096, 28.872], [-11.985, 7.939, 28.872], [-8.236, 4.044, 28.872], [-8.986, 1.447, 28.872], [-4.863, 7.29, 28.872], [-10.111, 5.992, 28.872], [-10.86, 3.395, 28.872], [-1.864, 0.798, 28.872], [-12.734, 5.342, 28.872], [-3.738, 2.746, 28.872], [-5.613, 4.693, 28.872]]}, "structure_relaxed_by_DFT": {"cell_angstrom": [[-4.873, 8.44, 0.0], [-9.746, 0.0, 0.0], [0.0, 0.0, 34.372]], "elements": ["O", "O", "O", "O", "Si", "Si", "Si", "Si", "O", "O", "O", "O", "O", "O", "O", "O", "Si", "Si", "Si", "Si", "O", "O", "O", "O", "O", "O", "O", "O", "Si", "Si", "Si", "Si", "O", "O", "O", "O", "O", "O", "O", "O", "Si", "Si", "Si", "Si", "O", "O", "O", "O", "O", "O", "O", "O", "Si", "Si", "Si", "Si", "O", "O", "O", "O", "O", "O", "O", "O", "Si", "Si", "Si", "Si", "O", "O", "O", "O", "O", "O", "O", "O", "Si", "Si", "Si", "Si", "O", "O", "O", "O", "O", "O", "O", "O", "Si", "Si", "Si", "Si", "O", "O", "O", "O", "O", "O", "O", "O", "Si", "Si", "Si", "Si", "O", "O", "O", "O", "Pd", "Pd", "Pd", "Pd", "Pd", "Pd", "Pd", "Pd", "Pd", "Pd", "Pd", "Pd", "Pd", "Pd", "Pd", "Pd", "Pd", "Pd", "Pd", "Pd", "Pd", "Pd", "Pd", "Pd", "Pd", "Pd", "Pd", "Pd", "Pd", "Pd", "Pd", "Pd", "Pd", "Pd", "Pd", "Pd", "Pd", "Pd", "Pd", "Pd", "Pd", "Pd", "Pd", "Pd", "Pd", "Pd", "Pd", "Pd", "Pd", "Pd", "Pd", "Pd"], "positions_angstrom": [[-5.462, 6.507, 5.584], [-10.335, 6.507, 5.584], [-3.026, 2.287, 5.584], [-7.899, 2.287, 5.584], [-6.052, 7.893, 6.124], [-10.925, 7.893, 6.124], [-3.616, 3.673, 6.124], [-8.488, 3.673, 6.124], [-5.089, 0.677, 5.731], [-9.962, 0.677, 5.731], [-7.525, 4.896, 5.731], [-12.398, 4.896, 5.731], [-7.515, 8.159, 5.5], [-12.387, 8.159, 5.5], [-5.078, 3.939, 5.5], [-9.951, 3.939, 5.5], [-3.554, 0.877, 6.151], [-8.427, 0.877, 6.151], [-5.991, 5.097, 6.151], [-10.864, 5.097, 6.151], [-3.76, 3.557, 7.738], [-8.633, 3.557, 7.738], [-6.196, 7.777, 7.738], [-11.069, 7.777, 7.738], [-3.422, 0.825, 7.778], [-8.295, 0.825, 7.778], [-5.859, 5.045, 7.778], [-10.732, 5.045, 7.778], [-7.375, 8.308, 8.711], [-12.248, 8.308, 8.711], [-4.939, 4.088, 8.711], [-9.812, 4.088, 8.711], [-5.902, 2.926, 9.27], [-10.775, 2.926, 9.27], [-8.338, 7.146, 9.27], [-13.211, 7.146, 9.27], [-1.797, 0.557, 9.984], [-6.67, 0.557, 9.984], [-4.233, 4.777, 9.984], [-9.106, 4.777, 9.984], [-1.138, 1.922, 10.525], [-6.011, 1.922, 10.525], [-3.574, 6.142, 10.525], [-8.447, 6.142, 10.525], [-4.532, 1.703, 11.128], [-9.405, 1.703, 11.128], [-6.968, 5.923, 11.128], [-11.841, 5.923, 11.128], [-2.087, 2.487, 11.708], [-6.96, 2.487, 11.708], [-4.524, 6.707, 11.708], [-9.397, 6.707, 11.708], [-3.567, 2.261, 12.306], [-8.44, 2.261, 12.306], [-6.004, 6.481, 12.306], [-10.876, 6.481, 12.306], [-4.066, 3.664, 12.93], [-8.938, 3.663, 12.935], [-6.498, 7.886, 12.929], [-11.367, 7.888, 12.928], [-3.562, 1.136, 13.474], [-8.432, 1.137, 13.474], [-5.998, 5.356, 13.474], [-10.873, 5.356, 13.473], [-7.497, 8.419, 14.088], [-12.364, 8.422, 14.088], [-5.06, 4.2, 14.092], [-9.937, 4.2, 14.093], [-5.905, 2.94, 14.636], [-10.79, 2.943, 14.629], [-8.347, 7.158, 14.619], [-13.211, 7.158, 14.618], [-1.838, 0.585, 15.359], [-6.705, 0.587, 15.36], [-4.267, 4.808, 15.357], [-9.153, 4.81, 15.363], [-1.302, 2.001, 15.908], [-6.168, 2.0, 15.915], [-3.723, 6.222, 15.9], [-8.604, 6.224, 15.904], [-4.889, 1.677, 16.861], [-9.758, 1.685, 16.839], [-7.313, 5.898, 16.831], [-12.18, 5.897, 16.831], [-2.35, 2.76, 16.88], [-7.214, 2.766, 16.884], [-4.764, 6.995, 16.868], [-9.636, 7.005, 16.877], [-4.776, 1.602, 18.485], [-9.641, 1.6, 18.463], [-7.2, 5.824, 18.455], [-12.074, 5.813, 18.456], [-6.242, 1.814, 19.129], [-1.364, 1.793, 19.106], [-8.665, 6.025, 19.1], [-3.797, 6.017, 19.093], [-4.175, 0.175, 18.907], [-9.026, 0.176, 18.874], [-6.597, 4.399, 18.88], [-11.47, 4.387, 18.876], [-9.624, 7.172, 18.492], [-4.745, 7.173, 18.481], [-7.194, 2.957, 18.496], [-2.318, 2.943, 18.493], [-8.7, 2.785, 19.017], [-3.819, 2.775, 19.035], [-11.129, 6.991, 19.012], [-6.252, 7.006, 19.002], [-7.487, 6.639, 22.056], [-9.357, 8.583, 22.049], [-6.363, 2.089, 22.041], [-11.985, 7.933, 22.044], [-8.24, 4.039, 22.053], [-8.985, 1.441, 22.059], [-4.864, 7.287, 22.063], [-10.111, 5.986, 22.058], [-10.859, 3.394, 22.054], [-1.862, 0.796, 22.042], [-12.74, 5.34, 22.054], [-3.738, 2.744, 22.041], [-5.617, 4.69, 22.044], [-6.364, 7.722, 24.348], [-3.363, 1.228, 24.342], [-5.238, 3.173, 24.341], [-5.987, 0.577, 24.343], [-7.112, 5.122, 24.346], [-7.858, 2.525, 24.347], [-13.482, 8.367, 24.349], [-8.987, 7.071, 24.35], [-9.736, 4.472, 24.352], [-10.485, 1.876, 24.348], [-11.612, 6.42, 24.347], [-2.616, 3.823, 24.345], [-4.491, 5.769, 24.35], [-0.365, 0.36, 26.628], [-2.239, 2.308, 26.628], [-4.113, 4.256, 26.628], [-4.863, 1.659, 26.628], [-5.988, 6.204, 26.628], [-6.737, 3.607, 26.628], [-7.487, 1.01, 26.628], [-7.862, 8.151, 26.628], [-8.611, 5.554, 26.628], [-9.361, 2.957, 26.628], [-10.486, 7.502, 26.628], [-11.235, 4.905, 26.628], [-13.109, 6.853, 26.628], [-7.487, 6.636, 28.874], [-9.361, 8.584, 28.874], [-6.362, 2.092, 28.874], [-11.985, 7.935, 28.874], [-8.236, 4.039, 28.874], [-8.986, 1.442, 28.874], [-4.863, 7.286, 28.874], [-10.111, 5.987, 28.874], [-10.86, 3.39, 28.874], [-1.864, 0.793, 28.874], [-12.734, 5.338, 28.874], [-3.739, 2.741, 28.874], [-5.613, 4.689, 28.874]]}, "run_times": ["search of a film's placings with PET-MAD (160 atoms): 88 s on 16 vCPUs (AMD EPYC).", "r²SCAN+rVV10 relaxation of a slab, 5 runs (52 to 160 atoms): 32 to 525 s each on 16 vCPUs (AMD EPYC).", "r²SCAN+rVV10 levels of a slab (160 atoms): 168 s on 16 vCPUs (AMD EPYC)."]}